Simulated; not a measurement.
{"formula": "Ag2Al2Se3S", "space_group": "C2", "property": "electric field gradients and quadrupole couplings", "method": {"name": "r²SCAN", "program": "dft", "known_error": "In our tests on 74 crystals, 83 quadrupole couplings of various elements lay typically 10% from the measured ones, and within 25% four times in five, though small ones can be far off."}, "notes": ["The gradients are for atoms at rest. Vzz is the tensor's principal value of largest size. A coupling is the size of eQVzz/h, for the isotope's tabulated quadrupole moment Q (Stone, IAEA, INDC(NDS)-0833, 2021). A site's number counts its element's sites in the structure's order.", "The remaining notes are on the crystal's structure and ground state.", "r²SCAN puts Cu's and Ag's filled d levels too high, so such a compound's gap is typically 0.6 to 1.1 eV too narrow, and can close."], "caution": "Some of these results are doubtful; see the notes after them.", "structure": {"cell": {"a": 12.224, "b": 5.982, "c": 5.884, "beta": 118.28}, "sites": [["Ag", "4c", 0.1159, 0, 0.842], ["Al", "4c", 0.1233, 0.4893, 0.3776], ["Se", "2a", 0, 0.707, 0], ["Se", "4c", 0.2539, 0.7352, 0.7203], ["S", "2b", 0, 0.2961, 0.5]], "relaxed_in": "r²SCAN", "starting_structure": "a calculated one from the Open Quantum Materials Database"}, "values": {"sites": {"Ag": {"Vzz_1e21_V_per_m2": 5.16, "asymmetry": 0.45}, "Al": {"Vzz_1e21_V_per_m2": -0.21, "asymmetry": 0.34, "Vzz_axis": "at 13° to its shortest bond (to S)", "isotope": "27Al", "quadrupole_coupling_size_MHz": 0.76, "highest_NQR_line_MHz": 0.223}, "Se1": {"Vzz_1e21_V_per_m2": -12.2, "asymmetry": 0.72}, "Se2": {"Vzz_1e21_V_per_m2": 9.9, "asymmetry": 0.98}, "S": {"Vzz_1e21_V_per_m2": -5.27, "asymmetry": 0.64, "isotope": "33S", "quadrupole_coupling_size_MHz": 8.84, "highest_NQR_line_MHz": 4.72}}}, "ground_state": {"method": "r²SCAN", "program": "dft", "energy_above_hull_meV_per_atom": 3, "magnetic_order": "none"}, "notes_on_the_results": {"notes": ["By Löwdin's projections, Al's p orbital along the axis of Vzz holds 0.54 electrons, and the two across it 0.55 each on average. These counts move charge from anions to cations, so they compare only between sites with like neighbours, and to about 0.03 electron. So small an imbalance says little about the gradient.", "Where the asymmetry is near 1, Vzz's sign and axis say little."]}, "run_times": {"this_property": ["r²SCAN single point with electric field gradients (8 atoms, 200 k-points): 10 s on 4 vCPUs (AMD EPYC).", "r²SCAN single point (8 atoms, 200 k-points): 13 s on 4 vCPUs (AMD EPYC).", "Together these used 92 vCPU-seconds."]}}